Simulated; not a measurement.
{"formula": "KSrTaS4", "space_group": "P2_1/m", "property": "orbital make-up of the electronic states", "method": {"name": "r²SCAN+rVV10, with Löwdin's projections of the states", "program": "our DFT code", "known_error": "In our tests on 61 crystals, our DFT code and VASP agreed within 0.05 eV on a centre and 1 point on a share nine times in ten, but another choice of orbitals often changes a share by 10 to 60% of itself, and typically moves a centre by 0.1 eV, or by 0.3 for an early metal's d and 0.7 for a metal's p."}, "notes": ["Our DFT code projects the states on free atoms' orbitals, made orthogonal by Löwdin's method, and our own script averages over energy, so counts and shares are approximate.", "A shell's centre is the mean energy of the middle 80% of its filled states, over all its element's atoms, and its marks are the means around their 10% and 90% points. Its count includes its share of the bonds, so a formally empty shell has one too.", "Energies are from the valence-band top, and states are counted down to −17 eV. A shell may have gaps between its marks, so its centre is a mean and needn't be a level. Weight in a distant band can pull a mark far out, and the centre too.", "The shares of the highest filled and the lowest empty state are means over any states that are degenerate with them. Those within 0.3 eV can differ, since a flatter band nearby can outweigh that state.", "The rest of the states lies in shells that aren't named, such as most elements' outer s, or in no orbital, as between the atoms. Most metals' empty p shells aren't projected on, so their neighbours' counts and shares take in part of that weight.", "The empty d shell of Sr is projected on for the shares, and not for the counts.", "The d shell of Sr is wide enough to take in part of the neighbours' states, so its weight in the filled states can be too high.", "These states are calculated without spin–orbit coupling, which would split Ta 5d.", "The remaining notes are on the crystal's structure and ground state.", "The gap in r²SCAN+rVV10 is typically 20 to 30% too narrow, by our tests."], "values": {"filled_shells": {"K 3p": {"electrons_per_atom": 6.0, "centre_eV": -12.65, "lower_mark_eV": -12.7, "upper_mark_eV": -12.4}, "Ta 5d": {"electrons_per_atom": 3.7, "centre_eV": null, "lower_mark_eV": null, "upper_mark_eV": -1.6}, "S 3p": {"electrons_per_atom": 4.8, "centre_eV": -1.64, "lower_mark_eV": -2.9, "upper_mark_eV": -0.5}}, "shares_within_0.3_eV_of_the_valence_band_top_percent": {"S 3p": 95, "Sr 4d": 2, "Ta 5d": 1, "the rest": 2}, "shares_within_0.3_eV_of_the_conduction_band_bottom_percent": {"Ta 5d": 58, "S 3p": 20, "Sr 4d": 10, "the rest": 12}, "shares_of_the_highest_filled_state_percent": {"S 3p": 97, "Sr 4d": 1, "the rest": 1}, "shares_of_the_lowest_empty_state_percent": {"Ta 5d": 62, "S 3p": 17, "Sr 4d": 9, "the rest": 12}}, "structure": {"cell": {"a": 6.968, "b": 6.84, "c": 8.629, "beta": 107.63}, "sites": [["K", "2e", 0.2228, 0.25, 0.4331], ["Sr", "2e", 0.2708, 0.25, 0.9463], ["Ta", "2e", 0.7162, 0.25, 0.8072], ["S", "2e", 0.9049, 0.25, 0.0721], ["S", "2e", 0.9152, 0.25, 0.6425], ["S", "4f", 0.4983, 0.008, 0.2384]], "relaxed_in": "r²SCAN+rVV10", "starting_structure": "a calculated one from the Alexandria database"}, "ground_state": {"method": "r²SCAN+rVV10", "program": "our DFT code", "energy_above_hull_meV_per_atom": 0, "magnetic_order": "none"}, "notes_on_the_results": {"notes": ["Part of Ta 5d lies far down, among the s bands, which pull its lower mark down to −8.6 eV, and can pull its centre too, which comes out at −2.67 eV, so neither is given as a value.", "The highest energy at which K 3p holds most of the states is −12.54 eV, and the next band begins 0.35 eV above that."]}, "run_times": {"this_property": ["Our DFT code, r²SCAN+rVV10 single point with density of states, 2 runs (14 atoms, 48 k-points, 504-point k-mesh for the density of states): 26 to 30 s each on 16 vCPUs (AMD EPYC).", "Of these, the runs added for the analysis of the shells (methods run: r²SCAN+rVV10) used 8.0 vCPU-minutes.", "Of these, the runs added for the analysis of the band edges (methods run: r²SCAN+rVV10) used 6.9 vCPU-minutes.", "A calculation may also rest on runs that weren't added for it."]}}